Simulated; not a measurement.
{"series": "on bare α-Al₂O₃(0001): a precursor of Si dissociates at its bond to Cl", "what_changes": "the rest of the precursor", "about": "These values are gathered from the members' own records, and the series may have further members that aren't given here. A pair of members is compared in the methods that have both. The methods disagree on it if two put it in opposite orders, each by more than any stated margin, and it's otherwise too close to tell if one is within that margin. Signs are counted likewise. A percentage is null where the mean size is within the margin. Agreement between methods doesn't show that they're right.", "quantities": [{"quantity": "the barrier from the lowest earlier minimum on the surface to the saddle, in eV", "methods_and_checks": ["Plane-wave PAW DFT on slabs in VASP 6.6.1, with no zero-point terms. A learned potential proposed the structures, r²SCAN+rVV10 converged them, and any other method is a single point on those. This sort of step missed our check against measurements. Against 2 measured activation energies of water's and methanol's sticking on Si(001), with zero-point terms added, r²SCAN+rVV10 was off by 0.45 eV on average (123% of their mean size), and too low in each. On the same structures the error was 0.27 eV (74%) in HSE06-D3(BJ), 0.33 eV (92%) in rev-vdW-DF2, 0.15 eV (40%) in RPBE. An apparent activation energy of sticking is only a rough measure of the saddle's energy from the gas. No precursor was checked. These checks, and any counts of repeated searches, are from calculations in our DFT code, another code. On our DFT code's structures for 81 cases, VASP's barriers and energies differed from that code's by a mean 0.016 eV in r²SCAN+rVV10 (1.4% of their mean size), by 0.009 eV or less in HSE06-D3(BJ) and RPBE (under 1%), and by 0.031 eV in rev-vdW-DF2 (3%). In the 38 quickest of 64 cases that were repeated whole, r²SCAN+rVV10's values differed by a median 0.013 eV (1%). But three of those searches ended with another path or site, and had values up to fourfold, or 1.5 eV, apart. RPBE has no dispersion term, so can put a state that dispersion binds, as it does a large adsorbed molecule, far too high. The methods' agreement is therefore also counted without it."], "members": [{"member": "SiCl₄", "r²SCAN+rVV10": 0.74, "HSE06-D3(BJ)": 0.77, "rev-vdW-DF2": 0.65, "RPBE": 1.01}, {"member": "SiHCl₃", "note": "Its own record lists a doubt.", "r²SCAN+rVV10": 0.86, "HSE06-D3(BJ)": 0.84, "rev-vdW-DF2": 0.76, "RPBE": 0.84}, {"member": "SiH₂Cl₂", "r²SCAN+rVV10": 0.22, "HSE06-D3(BJ)": 0.21, "rev-vdW-DF2": 0.16, "RPBE": 0.19}], "agreement": {"margin": 0.03, "all methods but RPBE": {"on_each_member's_sign": {"agree": 3, "disagree": 0}, "on_each_pair's_order": {"agree": 3, "disagree": 0}}, "all methods": {"on_each_member's_sign": {"agree": 3, "disagree": 0}, "on_each_pair's_order": {"agree": 2, "disagree": 1}}, "HSE06-D3(BJ) against r²SCAN+rVV10": {"on_each_member's_sign": {"agree": 3, "disagree": 0}, "on_each_pair's_order": {"agree": 3, "disagree": 0}, "mean_difference": 0.0, "mean_absolute_difference_as_percent_of_the_mean_size": 3.3, "mean_absolute_difference_in_changes_between_members_as_percent_of_their_mean_size": 7.8}, "rev-vdW-DF2 against r²SCAN+rVV10": {"on_each_member's_sign": {"agree": 3, "disagree": 0}, "on_each_pair's_order": {"agree": 3, "disagree": 0}, "mean_difference": -0.0833, "mean_absolute_difference_as_percent_of_the_mean_size": 13.7, "mean_absolute_difference_in_changes_between_members_as_percent_of_their_mean_size": 6.2}, "RPBE against r²SCAN+rVV10": {"on_each_member's_sign": {"agree": 3, "disagree": 0}, "on_each_pair's_order": {"agree": 2, "disagree": 1}, "mean_difference": 0.0733, "mean_absolute_difference_as_percent_of_the_mean_size": 17.6, "mean_absolute_difference_in_changes_between_members_as_percent_of_their_mean_size": 46.9}}}, {"quantity": "the largest rise on the whole way from the reactants to the products, any desorption included, in eV", "methods_and_checks": ["Plane-wave PAW DFT on slabs in VASP 6.6.1, with no zero-point terms. A learned potential proposed the structures, r²SCAN+rVV10 converged them, and any other method is a single point on those. This sort of step missed our check against measurements. Against 2 measured activation energies of water's and methanol's sticking on Si(001), with zero-point terms added, r²SCAN+rVV10 was off by 0.45 eV on average (123% of their mean size), and too low in each. On the same structures the error was 0.27 eV (74%) in HSE06-D3(BJ), 0.33 eV (92%) in rev-vdW-DF2, 0.15 eV (40%) in RPBE. An apparent activation energy of sticking is only a rough measure of the saddle's energy from the gas. No precursor was checked. These checks, and any counts of repeated searches, are from calculations in our DFT code, another code. On our DFT code's structures for 81 cases, VASP's barriers and energies differed from that code's by a mean 0.016 eV in r²SCAN+rVV10 (1.4% of their mean size), by 0.009 eV or less in HSE06-D3(BJ) and RPBE (under 1%), and by 0.031 eV in rev-vdW-DF2 (3%). In the 38 quickest of 64 cases that were repeated whole, r²SCAN+rVV10's values differed by a median 0.013 eV (1%). But three of those searches ended with another path or site, and had values up to fourfold, or 1.5 eV, apart. RPBE has no dispersion term, so can put a state that dispersion binds, as it does a large adsorbed molecule, far too high. The methods' agreement is therefore also counted without it."], "members": [{"member": "SiCl₄", "r²SCAN+rVV10": 0.74, "HSE06-D3(BJ)": 0.77, "rev-vdW-DF2": 0.65, "RPBE": 1.16}, {"member": "SiHCl₃", "note": "Its own record lists a doubt.", "r²SCAN+rVV10": 0.86, "HSE06-D3(BJ)": 0.84, "rev-vdW-DF2": 0.76, "RPBE": 0.84}, {"member": "SiH₂Cl₂", "r²SCAN+rVV10": 0.22, "HSE06-D3(BJ)": 0.21, "rev-vdW-DF2": 0.16, "RPBE": 0.19}], "agreement": {"margin": 0.03, "all methods but RPBE": {"on_each_member's_sign": {"agree": 3, "disagree": 0}, "on_each_pair's_order": {"agree": 3, "disagree": 0}}, "all methods": {"on_each_member's_sign": {"agree": 3, "disagree": 0}, "on_each_pair's_order": {"agree": 2, "disagree": 1}}, "HSE06-D3(BJ) against r²SCAN+rVV10": {"on_each_member's_sign": {"agree": 3, "disagree": 0}, "on_each_pair's_order": {"agree": 3, "disagree": 0}, "mean_difference": 0.0, "mean_absolute_difference_as_percent_of_the_mean_size": 3.3, "mean_absolute_difference_in_changes_between_members_as_percent_of_their_mean_size": 7.8}, "rev-vdW-DF2 against r²SCAN+rVV10": {"on_each_member's_sign": {"agree": 3, "disagree": 0}, "on_each_pair's_order": {"agree": 3, "disagree": 0}, "mean_difference": -0.0833, "mean_absolute_difference_as_percent_of_the_mean_size": 13.7, "mean_absolute_difference_in_changes_between_members_as_percent_of_their_mean_size": 6.2}, "RPBE against r²SCAN+rVV10": {"on_each_member's_sign": {"agree": 3, "disagree": 0}, "on_each_pair's_order": {"agree": 2, "disagree": 1}, "mean_difference": 0.123, "mean_absolute_difference_as_percent_of_the_mean_size": 25.8, "mean_absolute_difference_in_changes_between_members_as_percent_of_their_mean_size": 70.3}}}, {"quantity": "the saddle's energy from the gas, in eV", "methods_and_checks": ["Plane-wave PAW DFT on slabs in VASP 6.6.1, with no zero-point terms. A learned potential proposed the structures, r²SCAN+rVV10 converged them, and any other method is a single point on those. This sort of step missed our check against measurements. Against 2 measured activation energies of water's and methanol's sticking on Si(001), with zero-point terms added, r²SCAN+rVV10 was off by 0.45 eV on average (123% of their mean size), and too low in each. On the same structures the error was 0.27 eV (74%) in HSE06-D3(BJ), 0.33 eV (92%) in rev-vdW-DF2, 0.15 eV (40%) in RPBE. An apparent activation energy of sticking is only a rough measure of the saddle's energy from the gas. No precursor was checked. These checks, and any counts of repeated searches, are from calculations in our DFT code, another code. On our DFT code's structures for 81 cases, VASP's barriers and energies differed from that code's by a mean 0.016 eV in r²SCAN+rVV10 (1.4% of their mean size), by 0.009 eV or less in HSE06-D3(BJ) and RPBE (under 1%), and by 0.031 eV in rev-vdW-DF2 (3%). In the 38 quickest of 64 cases that were repeated whole, r²SCAN+rVV10's values differed by a median 0.013 eV (1%). But three of those searches ended with another path or site, and had values up to fourfold, or 1.5 eV, apart. RPBE has no dispersion term, so can put a state that dispersion binds, as it does a large adsorbed molecule, far too high. The methods' agreement is therefore also counted without it."], "members": [{"member": "SiCl₄", "r²SCAN+rVV10": 0.03, "HSE06-D3(BJ)": -0.12, "rev-vdW-DF2": 0.02, "RPBE": 1.16}, {"member": "SiHCl₃", "note": "Its own record lists a doubt.", "r²SCAN+rVV10": -0.52, "HSE06-D3(BJ)": -0.7, "rev-vdW-DF2": -0.51, "RPBE": 0.57}, {"member": "SiH₂Cl₂", "r²SCAN+rVV10": -0.73, "HSE06-D3(BJ)": -0.88, "rev-vdW-DF2": -0.71, "RPBE": 0.2}], "agreement": {"margin": 0.03, "all methods but RPBE": {"on_each_member's_sign": {"agree": 2, "disagree": 0, "too_close_to_tell": 1}, "on_each_pair's_order": {"agree": 3, "disagree": 0}}, "all methods": {"on_each_member's_sign": {"agree": 0, "disagree": 3}, "on_each_pair's_order": {"agree": 3, "disagree": 0}}, "HSE06-D3(BJ) against r²SCAN+rVV10": {"on_each_member's_sign": {"agree": 2, "disagree": 0, "too_close_to_tell": 1}, "on_each_pair's_order": {"agree": 3, "disagree": 0}, "mean_difference": -0.16, "mean_absolute_difference_as_percent_of_the_mean_size": 37.5, "mean_absolute_difference_in_changes_between_members_as_percent_of_their_mean_size": 3.9}, "rev-vdW-DF2 against r²SCAN+rVV10": {"on_each_member's_sign": {"agree": 2, "disagree": 0, "too_close_to_tell": 1}, "on_each_pair's_order": {"agree": 3, "disagree": 0}, "mean_difference": 0.00667, "mean_absolute_difference_as_percent_of_the_mean_size": 3.1, "mean_absolute_difference_in_changes_between_members_as_percent_of_their_mean_size": 3.9}, "RPBE against r²SCAN+rVV10": {"on_each_member's_sign": {"agree": 0, "disagree": 2, "too_close_to_tell": 1}, "on_each_pair's_order": {"agree": 3, "disagree": 0}, "mean_difference": 1.05, "mean_absolute_difference_as_percent_of_the_mean_size": 246.1, "mean_absolute_difference_in_changes_between_members_as_percent_of_their_mean_size": 26.3}}}, {"quantity": "the adsorption energy, in eV", "methods_and_checks": ["Plane-wave PAW DFT on slabs in VASP 6.6.1, with no zero-point terms. A learned potential proposed the structures, r²SCAN+rVV10 converged them, and any other method is a single point on those. This sort of step missed our check against measurements. Against 2 measured activation energies of water's and methanol's sticking on Si(001), with zero-point terms added, r²SCAN+rVV10 was off by 0.45 eV on average (123% of their mean size), and too low in each. On the same structures the error was 0.27 eV (74%) in HSE06-D3(BJ), 0.33 eV (92%) in rev-vdW-DF2, 0.15 eV (40%) in RPBE. An apparent activation energy of sticking is only a rough measure of the saddle's energy from the gas. No precursor was checked. These checks, and any counts of repeated searches, are from calculations in our DFT code, another code. On our DFT code's structures for 81 cases, VASP's barriers and energies differed from that code's by a mean 0.016 eV in r²SCAN+rVV10 (1.4% of their mean size), by 0.009 eV or less in HSE06-D3(BJ) and RPBE (under 1%), and by 0.031 eV in rev-vdW-DF2 (3%). In the 38 quickest of 64 cases that were repeated whole, r²SCAN+rVV10's values differed by a median 0.013 eV (1%). But three of those searches ended with another path or site, and had values up to fourfold, or 1.5 eV, apart. RPBE has no dispersion term, so can put a state that dispersion binds, as it does a large adsorbed molecule, far too high. The methods' agreement is therefore also counted without it."], "members": [{"member": "SiCl₄", "r²SCAN+rVV10": -0.71, "HSE06-D3(BJ)": -0.89, "rev-vdW-DF2": -0.63, "RPBE": 0.15}, {"member": "SiHCl₃", "note": "Its own record lists a doubt. In its adsorbed state a bond of the surface's own has already changed.", "r²SCAN+rVV10": -1.38, "HSE06-D3(BJ)": -1.54, "rev-vdW-DF2": -1.27, "RPBE": -0.27}, {"member": "SiH₂Cl₂", "r²SCAN+rVV10": -0.95, "HSE06-D3(BJ)": -1.09, "rev-vdW-DF2": -0.87, "RPBE": 0.01}], "agreement": {"margin": 0.03, "all methods but RPBE": {"on_each_member's_sign": {"agree": 3, "disagree": 0}, "on_each_pair's_order": {"agree": 3, "disagree": 0}}, "all methods": {"on_each_member's_sign": {"agree": 1, "disagree": 1, "too_close_to_tell": 1}, "on_each_pair's_order": {"agree": 3, "disagree": 0}}, "HSE06-D3(BJ) against r²SCAN+rVV10": {"on_each_member's_sign": {"agree": 3, "disagree": 0}, "on_each_pair's_order": {"agree": 3, "disagree": 0}, "mean_difference": -0.16, "mean_absolute_difference_as_percent_of_the_mean_size": 15.8, "mean_absolute_difference_in_changes_between_members_as_percent_of_their_mean_size": 6.0}, "rev-vdW-DF2 against r²SCAN+rVV10": {"on_each_member's_sign": {"agree": 3, "disagree": 0}, "on_each_pair's_order": {"agree": 3, "disagree": 0}, "mean_difference": 0.09, "mean_absolute_difference_as_percent_of_the_mean_size": 8.9, "mean_absolute_difference_in_changes_between_members_as_percent_of_their_mean_size": 4.5}, "RPBE against r²SCAN+rVV10": {"on_each_member's_sign": {"agree": 1, "disagree": 1, "too_close_to_tell": 1}, "on_each_pair's_order": {"agree": 3, "disagree": 0}, "mean_difference": 0.977, "mean_absolute_difference_as_percent_of_the_mean_size": 96.4, "mean_absolute_difference_in_changes_between_members_as_percent_of_their_mean_size": 37.3}}}, {"quantity": "the reaction energy, in eV", "methods_and_checks": ["Plane-wave PAW DFT on slabs in VASP 6.6.1, with no zero-point terms. A learned potential proposed the structures, r²SCAN+rVV10 converged them, and any other method is a single point on those. This sort of step missed our check against measurements. Against 2 measured activation energies of water's and methanol's sticking on Si(001), with zero-point terms added, r²SCAN+rVV10 was off by 0.45 eV on average (123% of their mean size), and too low in each. On the same structures the error was 0.27 eV (74%) in HSE06-D3(BJ), 0.33 eV (92%) in rev-vdW-DF2, 0.15 eV (40%) in RPBE. An apparent activation energy of sticking is only a rough measure of the saddle's energy from the gas. No precursor was checked. These checks, and any counts of repeated searches, are from calculations in our DFT code, another code. On our DFT code's structures for 81 cases, VASP's barriers and energies differed from that code's by a mean 0.016 eV in r²SCAN+rVV10 (1.4% of their mean size), by 0.009 eV or less in HSE06-D3(BJ) and RPBE (under 1%), and by 0.031 eV in rev-vdW-DF2 (3%). In the 38 quickest of 64 cases that were repeated whole, r²SCAN+rVV10's values differed by a median 0.013 eV (1%). But three of those searches ended with another path or site, and had values up to fourfold, or 1.5 eV, apart. RPBE has no dispersion term, so can put a state that dispersion binds, as it does a large adsorbed molecule, far too high. The methods' agreement is therefore also counted without it."], "members": [{"member": "SiCl₄", "note": "In RPBE another of its products lies lower.", "r²SCAN+rVV10": -2.22, "HSE06-D3(BJ)": -2.45, "rev-vdW-DF2": -2.01, "RPBE": -0.8}, {"member": "SiHCl₃", "note": "Its own record lists a doubt.", "r²SCAN+rVV10": -2.81, "HSE06-D3(BJ)": -2.97, "rev-vdW-DF2": -2.7, "RPBE": -1.45}, {"member": "SiH₂Cl₂", "r²SCAN+rVV10": -2.44, "HSE06-D3(BJ)": -2.58, "rev-vdW-DF2": -2.25, "RPBE": -1.27}], "agreement": {"margin": 0.03, "all methods but RPBE": {"on_each_member's_sign": {"agree": 3, "disagree": 0}, "on_each_pair's_order": {"agree": 3, "disagree": 0}}, "all methods": {"on_each_member's_sign": {"agree": 3, "disagree": 0}, "on_each_pair's_order": {"agree": 3, "disagree": 0}}, "HSE06-D3(BJ) against r²SCAN+rVV10": {"on_each_member's_sign": {"agree": 3, "disagree": 0}, "on_each_pair's_order": {"agree": 3, "disagree": 0}, "mean_difference": -0.177, "mean_absolute_difference_as_percent_of_the_mean_size": 7.1, "mean_absolute_difference_in_changes_between_members_as_percent_of_their_mean_size": 15.3}, "rev-vdW-DF2 against r²SCAN+rVV10": {"on_each_member's_sign": {"agree": 3, "disagree": 0}, "on_each_pair's_order": {"agree": 3, "disagree": 0}, "mean_difference": 0.17, "mean_absolute_difference_as_percent_of_the_mean_size": 6.8, "mean_absolute_difference_in_changes_between_members_as_percent_of_their_mean_size": 16.9}, "RPBE against r²SCAN+rVV10": {"on_each_member's_sign": {"agree": 3, "disagree": 0}, "on_each_pair's_order": {"agree": 3, "disagree": 0}, "mean_difference": 1.32, "mean_absolute_difference_as_percent_of_the_mean_size": 52.9, "mean_absolute_difference_in_changes_between_members_as_percent_of_their_mean_size": 42.4}}}]}